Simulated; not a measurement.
{"title": "Diffusion of Cr through Ta, as an interstitial", "series": ["Cr in elemental metals, between the sites", "Guests in Ta, between the sites"], "method": "Plane-wave PAW DFT in our DFT code, in a neutral periodic cell of the ideal crystal, of fixed size, at 0 K, with no zero-point energy or spin–orbit coupling. The learned potential PET-OMat-S 1.0 proposed starting structures, and gives none of the values. r²SCAN relaxed them with quicker settings: a 2×2×2 k-mesh, a smearing of 0.2 eV, coarser grids, larger cores for a host's late metals, and plane waves that fade out around 390 eV. r²SCAN's energies are single points at those structures, on a 5×5×5 mesh (interpolated from a coarser one) with that cutoff at 510 eV and a search for lower electronic and magnetic states, and are extrapolated from a smearing of 0.1 eV to none. PBEsol, RPBE and optB86b-vdW gave single points on the coarse mesh, with spin only where r²SCAN has moments and with those structures stretched to each one's own lattice, and take r²SCAN's correction for the mesh. Tantalum has 13 valence electrons.", "search": "The potential found 1 forms and tried 43 paths between them. r²SCAN then made 7 relaxations, screened the saddles that could matter by single points, and made 3 climbing-image elastic bands, from bent starts. No saddle's vibrations were calculated. The search lets the guest push out a host atom that stays near, but adds no other defect to the ideal crystal. This is diffusion through the perfect lattice, while in a real film grain boundaries are often much faster.", "definitions": "The migration barrier is the highest saddle of the lowest path found on which the guest can travel without end, over the defect's lowest form. The highest saddle over the guest's own element is the solution energy plus the barrier. The guest comes from body-centred cubic Cr, begun antiferromagnetic, whose atoms' moments, in μB, are 2.5 in r²SCAN, 0.0 in PBEsol, 1.4 in RPBE and 0.8 in optB86b-vdW. A relaxation volume is by how much the defect would swell a free crystal, and directions are on the conventional cell's three axes.", "known_errors": "Against measurements, the main method's activation energies, by the lower of both routes, were 24% off on average (0.28 eV, and at worst 56% too low, for Ni in Zr) for 5 fast diffusers in Ti and Zr. Differences between guests in one host were off by 0.26 eV, which is 26% of their mean size, and 6 of the 6 over 0.3 eV had the right sign. That misses our mark for the values. The barrier wasn't checked apart from the other terms. In tests, a final mesh 1.6 times as dense moved 9 barriers by 0.01 eV on average (0.4% of their size, and 0.03 eV at most), and 21 vacancies' formation energies by 0.03 eV on average (1.4% of their size, and 0.13 eV at most). Cells of twice the size moved 14 barriers by 0.09 eV on average (3.0% of their size, and 0.39 eV at most), and 12 vacancies' formation energies by 0.07 eV on average (2.3% of their size, and 0.29 eV at most). VASP in our DFT code's place moved 7 barriers by 0.01 eV on average (0.3% of their size, and 0.02 eV at most), and 4 vacancies' formation energies by 0.01 eV on average (0.3% of their size, and 0.02 eV at most). The search can miss a lower path or form. Of 53 routes that a test searched again, twice as hard and with other potentials, 4 ended with a saddle or a resting form over 0.1 eV lower, and 2 with one that much higher, by up to 23% of the barrier. ", "host": {"name": "Ta", "structure": "body-centred cubic", "space_group": "Im-3m (229)", "r²SCAN lattice constants, Å": [3.305, 3.305, 3.305], "r²SCAN bulk modulus, GPa": 201, "supercell": "108 sites, at least 14.02 Å from their images"}, "values": {"migration barrier, eV": {"r²SCAN": 0.33, "PBEsol": 0.26, "RPBE": 0.3, "optB86b-vdW": 0.26}, "solution energy, eV": {"r²SCAN": 3.75, "PBEsol": 3.81, "RPBE": 3.51, "optB86b-vdW": 3.69}, "highest saddle over the guest's own element, eV": {"r²SCAN": 4.09, "PBEsol": 4.07, "RPBE": 3.81, "optB86b-vdW": 3.95}, "highest saddle over the guest on a host's site, eV": {"r²SCAN": 3.44, "PBEsol": 3.62, "RPBE": 3.43, "optB86b-vdW": 3.53}, "directions": "That barrier is for travel in all three dimensions.", "agreement": "r²SCAN, PBEsol, RPBE and optB86b-vdW put the migration barrier from 0.26 to 0.33 eV, a spread of 21% of r²SCAN's value."}, "rates": {"about": "Each is log₁₀ of a rate in s⁻¹, as ν exp(−E/kT) with that functional's energy. ν is 2.1 THz, the frequency in a sine-shaped well of the limiting hop's r²SCAN height, length and mass. That leaves out the entropy and the number of equivalent hops, which can add two or more decades, and an error of 0.1 eV is 0.75 decades at 400 °C. Where the barrier is under a few kT, this law doesn't hold.", "one interstitial's passages over the highest saddle": {"100 °C": {"r²SCAN": 7.9, "PBEsol": 8.8, "RPBE": 8.3, "optB86b-vdW": 8.9}, "400 °C": {"r²SCAN": 9.8, "PBEsol": 10.4, "RPBE": 10.1, "optB86b-vdW": 10.4}, "800 °C": {"r²SCAN": 10.8, "PBEsol": 11.1, "RPBE": 10.9, "optB86b-vdW": 11.1}}}, "the lowest form, in r²SCAN": {"form": "The guest lies off the sites, 1.41 Å from the nearest. Empty or shared sites: Ta (1.4 Å from the guest), Ta (1.5 Å from the guest). An atom of Ta lies off the sites, 2.22 Å from the guest. An atom of Ta lies off the sites, 2.23 Å from the guest.", "guest's nearest atoms' distances, Å": {"Ta": [2.22, 2.23, 2.61, 2.64, 2.76, 2.76, 2.87, 2.89]}, "guest's Bader charge, e": -0.71, "guest's Bader volume, Å³": 14.4, "guest's moment, μB": 0.0, "relaxation volume, Å³": 18.0, "atoms around the guest (x y z from it, Å)": "Ta -1.48 -1.06 -1.28; Ta 1.01 1.48 1.32; Ta 2.39 -0.69 -0.81; Ta 0.62 -2.44 0.77; Ta 0.63 0.90 -2.53; Ta -0.96 -0.68 2.50; Ta -0.96 2.58 -0.81; Ta -2.62 0.92 0.80; Ta 2.28 -0.74 2.45; Ta 0.69 -2.36 -2.48"}, "the highest saddle, in r²SCAN": {"on a hop in which": "the guest moves 1.7 Å and an atom of Ta moves 1.03 Å", "guest's nearest atoms' distances, Å": {"Ta": [2.17, 2.35, 2.42, 2.44, 2.7]}, "guest's Bader charge, e": -0.7, "guest's Bader volume, Å³": 14.2, "guest's moment, μB": 0.0, "relaxation volume, Å³": 18.1, "atoms around the guest (x y z from it, Å)": "Ta 1.01 1.91 0.18; Ta -1.29 -0.73 -1.82; Ta -1.21 -0.67 1.99; Ta 0.54 -2.38 0.11; Ta 2.21 -0.50 -1.48; Ta 2.19 -0.51 1.70; Ta -2.71 1.09 0.12; Ta -1.08 2.80 -1.53; Ta 0.57 1.13 -3.13"}, "path": {"about": "Energies here are r²SCAN's with the quicker settings, over form A, which is the lowest with the final ones. These hops can be repeated without end, and each round advances the guest by 1.65 Å along [0 0 1] on average.", "forms": {"A": {"energy, eV": 0.0, "form": "The guest lies off the sites, 1.41 Å from the nearest. Empty or shared sites: Ta (1.4 Å from the guest), Ta (1.5 Å from the guest). An atom of Ta lies off the sites, 2.22 Å from the guest. An atom of Ta lies off the sites, 2.23 Å from the guest."}}, "hops": [{"from": "A", "to": "A", "in which": "the guest moves 1.7 Å and an atom of Ta moves 1.03 Å", "top, eV": 0.31}]}, "run_times": ["r²SCAN relaxation of the perfect supercell, in our DFT code (108 atoms): 93 s on 16 vCPUs (AMD EPYC).", "r²SCAN single points at the full cutoff, on the fine mesh with a search for lower electronic states, and on the coarse mesh, in our DFT code (108 atoms): 830 s on 16 vCPUs (AMD EPYC).", "single points in PBEsol, RPBE, optB86b-vdW, in our DFT code (108 atoms): 248 s on 8 vCPUs (AMD EPYC).", "relaxations of a reference crystal or molecule in each functional, in our DFT code, 4 runs (1 to 2 atoms): 5 to 24 s each on 8 vCPUs (AMD EPYC).", "a search for forms and paths with the learned potential PET-OMat-S 1.0, which only proposes structures (109 atoms): 571 s on 8 vCPUs (Intel Xeon).", "a stretch of the search for the lowest path, which is many r²SCAN relaxations and elastic bands, in our DFT code (109 atoms): 300 s on one H100.", "r²SCAN single points at the full cutoff, on the fine mesh with a search for lower electronic states, and on the coarse mesh, in our DFT code, 2 runs (109 atoms): 34 to 35 s each on one H100.", "single points in PBEsol, RPBE, optB86b-vdW, in our DFT code (109 atoms): 17 s on one H100."]}